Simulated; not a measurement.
{"formula": "RuPd2In3", "space_group": "P4/mmm", "property": "Mössbauer parameters", "of": {"nucleus": "99Ru"}, "method": {"name": "r²SCAN", "program": "dft", "known_error": "In our tests its isomer shifts missed 11 measured ones by 0.06 mm/s on average, of a range of 1.9."}, "notes": ["The parameters are for atoms at rest. Velocities are for the γ ray of 89.4 keV. The coupling is eQVzz, for the excited level's tabulated quadrupole moment Q of +231 mb (Stone, IAEA, INDC(NDS)-0833, 2021).", "The isomer shift is against Ru metal, from the density at the nucleus by a straight line that is fitted to the measured shifts of 11 sites. Four of those are complex ions, which we calculated in salts of our own choice. We haven't compared this nucleus's calculated couplings with measured ones.", "Spin–orbit coupling is left out, which can move the gradients at and beside In. In our tests it moved some heavy elements' by next to nothing, and Bi's in Bi₂Se₃ by over half."], "values": {"sites": {"Ru": {"isomer_shift_mm_per_s": -0.79, "quadrupole_coupling_mm_per_s": 0.21, "Vzz_1e21_V_per_m2": 2.73, "asymmetry": 0, "Vzz_axis": "along c"}}}, "structure": {"cell": {"a": 3.207, "c": 9.959}, "sites": [["Ru", "1a", 0, 0, 0], ["Pd", "2g", 0, 0, 0.3293], ["In", "1d", 0.5, 0.5, 0.5], ["In", "2h", 0.5, 0.5, 0.159]], "relaxed_in": "r²SCAN", "starting_structure": "a calculated one from the Alexandria database"}, "ground_state": {"method": "r²SCAN", "program": "dft", "energy_above_hull_meV_per_atom": 71, "magnetic_order": "none"}, "notes_on_the_results": {"notes": ["By Löwdin's projections, Ru's d orbitals hold 7.67 electrons, and dxy + dx²−y² − (dxz + dyz)/2 − dz² is −0.08, with z along the axis of Vzz. These counts move charge from anions to cations, so they compare only between sites with like neighbours, and to about 0.03 electron. A positive imbalance makes Vzz more positive, but uneven p orbitals, which aren't counted, often outweigh it."]}, "run_times": {"this_property": ["r²SCAN single point with electric field gradients (6 atoms, 3,888 k-points): 6 s on 16 vCPUs (AMD EPYC).", "r²SCAN single point with electric field gradients (6 atoms, 1,800 k-points): 40 s on 4 vCPUs (Intel Xeon).", "r²SCAN single point (6 atoms, 864 k-points): 20 s on 4 vCPUs (Intel Xeon).", "Together these used 5.6 vCPU-minutes."]}}